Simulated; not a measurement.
{"material": "amorphous SiO₂/largely crystalline HfO₂ with an oxide layer of 50% Li and 50% Ta", "family": "dipole layers between amorphous silica and largely crystalline hafnia", "design": {"dopant": "Li", "codopant": "Ta", "share": 50}, "added_cations_1e14_per_cm2": {"Li": 3.63, "Ta": 3.63}, "method": "Learned potentials made this structure. NEP89 quenched the two films, and PET-MAD relaxed them, and then, with every mass set to 25 u, melted the middle of the stack at 5000 K, held it at 3200 K for 4.5 ps, cooled it to 1400 K in 9 ps and then to 100 K, and relaxed it. r²SCAN at 500 eV (PAW, Γ point, dipole correction) then relaxed it for up to 12 steps, towards 0.12 eV/Å. Atoms tagged 0 stayed where the potentials put them, and those tagged 2 moved as one body. The undoped stacks' and crystalline oxides' values were calculated beforehand in the DFT code, with the same PAW files. A threshold shift is the vacuum step of a blank, which is the same stack with a layer of HfO₂, less this stack's.", "check_against_measurements": "This method missed its check: for six elements, differences between mean shifts were 0.32 V off, where 0.25 was allowed and predicting no change gives 0.44. That supports a large change's direction, and not its size. The other quantities are unchecked. No measured shift was compared for Li.", "limits": "There is no silicon channel, gate metal or fixed charge, and the layer was put at the interface by hand. The potentials have no explicit long-range electrostatics. PET-MAD's energies favour large dipoles more than r²SCAN's do, so it probably exaggerates differences between layers. The slab's free faces can set its gap. The melt's height is fixed by an assumed volume for each oxide, which the added thickness mostly repeats.", "note": "This is one small glass. Its step scatters from glass to glass by 0.6 to 1.2 V, depending on the layer, so only the mean of many is a prediction. A state's shares are as the DFT code divides it among the atoms, and another division would give other shares.", "zero_of_the_shifts": "The blank only adds HfO₂ to HfO₂, which should shift nothing, yet its vacuum step lies 0.26 ± 0.05 V from that of the stack with no layer, for an unknown cause. So the zero of these shifts is unsure by about that much, and those from the blank were mostly more negative than the measured ones.", "threshold_shift_of_all_cells_V": {"mean": -0.584, "standard_error": 0.069, "cells": 128, "mean_from_the_stack_with_no_layer": -0.319}, "r2SCAN": {"vacuum_step_hafnia_less_silica_eV": -1.117, "slab_gap_eV": 4.122, "highest_filled_state_shares": {"O": 0.95, "Si": 0.0, "Hf": 0.05, "Ta": 0.0, "Li": 0.0}, "lowest_empty_state_shares": {"O": 0.36, "Si": 0.0, "Hf": 0.16, "Ta": 0.46, "Li": 0.01}, "threshold_shift_V": -0.476, "largest_force_left_eV_per_angstrom": 0.11, "dopants": {"Li": {"effective_coordination_number": 2.84, "oxygen_bond_angstrom": 1.927, "share_of_its_oxygens_on_Si": 0.45, "share_of_its_oxygens_on_Hf": 0.55}, "Ta": {"effective_coordination_number": 4.54, "oxygen_bond_angstrom": 1.917, "share_of_its_oxygens_on_Si": 0.26, "share_of_its_oxygens_on_Hf": 0.63}}, "Si_O_Si_bridges": 44, "oxygens_on_one_Si": 8, "O_O_bonds": 0}, "structure_from_the_learned_potentials": {"cell_angstrom": [10.5, 10.5, 29.0], "elements": "O O O Si O O Si O O Si Si Si O O Si Si O Si O Si O Si Si Si O O Si O Si O O O Si Si O O Si O O Si O O Si O O O O O O O O O O Si O Si Si O O Si O O O O O O O O Si O O O O O O O Hf Hf Hf Hf Hf Hf O Hf O Hf O O O O Hf O Hf O O O Hf O O Hf O O O O O O Hf Hf O O O O Hf Hf O O O O O O O O O O Hf O O O O O Hf Hf Hf Hf O Hf O Hf O O O O O Hf O O Ta Ta Ta O O O Li Li O O O O Ta Li O Li O O", "tags": "10010000100000111011110111110010001010000100001011110011000110000111010121122221211111121222112222112211111121212121211121222121221122221212122111111111111111111111", "positions_angstrom": [[2.218, 0.215, 10.507], [1.394, 6.51, 7.645], [8.62, 4.161, 5.387], [0.031, 6.468, 11.296], [8.257, 10.079, 8.927], [5.277, 7.773, 5.859], [3.845, 8.242, 6.427], [9.301, 0.424, 6.826], [6.438, 5.608, 11.694], [4.896, 7.31, 9.138], [1.675, 0.043, 9.013], [8.517, 4.153, 8.515], [9.757, 8.275, 7.559], [2.667, 0.768, 7.976], [8.51, 10.036, 10.58], [6.732, 1.63, 10.958], [5.877, 2.31, 12.164], [6.628, 7.547, 6.713], [4.484, 5.997, 10.002], [1.93, 0.97, 11.899], [4.073, 2.355, 10.163], [5.557, 10.334, 14.289], [4.367, 3.67, 6.43], [5.84, 9.414, 11.264], [9.943, 9.629, 11.258], [8.956, 6.58, 11.753], [7.99, 5.301, 11.432], [0.901, 7.608, 12.09], [2.022, 5.938, 6.262], [6.277, 7.185, 8.28], [7.424, 9.02, 11.247], [3.202, 4.806, 6.296], [3.911, 0.792, 6.965], [8.727, 9.536, 7.477], [6.582, 2.595, 9.667], [3.847, 7.892, 8.031], [0.373, 9.076, 12.493], [3.892, 2.138, 6.007], [4.679, 3.568, 8.019], [0.535, 7.675, 8.365], [0.061, 2.708, 6.556], [8.54, 4.071, 12.324], [7.195, 4.681, 6.058], [7.486, 8.92, 6.645], [1.434, 8.998, 8.609], [0.747, 5.16, 5.545], [10.043, 9.186, 16.454], [3.81, 9.864, 6.185], [0.105, 6.948, 9.749], [8.22, 1.057, 11.153], [3.199, 1.774, 12.484], [1.559, 10.181, 12.852], [7.202, 4.192, 7.596], [10.064, 4.243, 6.207], [5.807, 0.353, 10.546], [4.806, 5.706, 11.608], [5.148, 2.332, 8.948], [7.341, 6.294, 5.997], [0.371, 0.977, 8.812], [4.324, 2.663, 11.733], [0.704, 2.034, 11.819], [2.702, 7.331, 5.673], [9.688, 4.899, 7.658], [8.979, 2.593, 8.632], [5.714, 4.137, 5.58], [0.494, 4.975, 11.753], [4.121, 4.236, 12.007], [8.28, 4.913, 9.89], [9.943, 1.676, 7.68], [4.166, 6.6, 12.738], [5.21, 1.019, 7.961], [5.007, 8.41, 10.345], [9.955, 0.848, 23.613], [10.001, 9.328, 19.687], [9.958, 4.084, 19.855], [1.206, 3.242, 21.597], [2.958, 4.659, 22.078], [1.206, 1.996, 23.184], [8.212, 7.241, 23.188], [1.824, 2.949, 15.931], [6.458, 4.66, 22.077], [8.046, 3.125, 19.494], [6.83, 3.267, 15.016], [7.966, 8.294, 19.5], [1.433, 0.934, 15.549], [4.186, 8.272, 16.848], [2.769, 9.803, 20.013], [8.217, 8.49, 21.605], [8.434, 6.736, 18.21], [1.208, 5.769, 21.797], [9.959, 9.905, 22.091], [1.209, 8.491, 21.604], [1.348, 3.277, 19.471], [8.517, 1.3, 18.997], [9.962, 8.537, 23.567], [2.957, 8.539, 23.561], [8.207, 1.994, 23.183], [2.955, 3.291, 23.553], [1.493, 9.676, 17.716], [6.571, 5.737, 18.093], [9.956, 3.29, 23.558], [4.706, 0.521, 21.794], [0.506, 6.62, 18.811], [10.004, 6.108, 16.075], [6.439, 4.498, 19.924], [2.932, 4.534, 19.894], [6.506, 0.363, 18.371], [5.051, 2.787, 15.904], [4.709, 5.773, 21.789], [0.951, 4.022, 17.491], [6.455, 3.29, 23.548], [5.268, 4.085, 17.624], [2.955, 9.907, 22.087], [2.843, 0.575, 18.444], [2.962, 6.096, 23.606], [6.314, 7.124, 19.476], [8.209, 0.517, 21.798], [9.227, 2.142, 13.811], [8.24, 4.291, 17.839], [5.495, 6.825, 16.839], [2.957, 0.851, 23.609], [2.537, 8.449, 15.54], [1.205, 0.519, 21.8], [4.704, 3.247, 21.594], [6.457, 9.908, 22.086], [6.505, 1.437, 16.68], [6.459, 6.097, 23.605], [3.192, 7.645, 18.51], [8.213, 3.241, 21.596], [8.21, 5.77, 21.794], [9.855, 0.133, 17.976], [4.627, 3.386, 19.445], [4.706, 1.996, 23.178], [4.71, 7.243, 23.184], [9.958, 6.095, 23.61], [9.959, 4.656, 22.082], [6.127, 2.009, 19.462], [1.209, 7.242, 23.189], [7.958, 9.535, 17.897], [6.46, 8.539, 23.558], [4.615, 10.049, 17.85], [4.708, 8.495, 21.602], [6.455, 0.85, 23.607], [1.481, 8.3, 19.351], [4.747, 1.172, 14.661], [6.554, 9.698, 20.034], [7.93, 1.735, 15.155], [1.06, 9.604, 15.476], [9.937, 5.493, 17.731], [3.424, 3.794, 15.143], [5.149, 9.075, 15.2], [5.249, 9.623, 12.772], [4.662, 7.864, 19.881], [3.302, 5.078, 13.665], [9.241, 1.378, 16.438], [10.339, 8.95, 14.023], [0.817, 3.721, 14.312], [0.875, 1.496, 18.591], [10.291, 3.382, 12.8], [9.333, 7.752, 15.388], [3.379, 2.138, 17.144], [4.239, 8.12, 13.662], [7.166, 0.192, 14.311], [3.102, 2.038, 19.767]]}, "structure_after_r2SCAN": {"cell_angstrom": [10.5, 10.5, 29.0], "elements": "O O O Si O O Si O O Si Si Si O O Si Si O Si O Si O Si Si Si O O Si O Si O O O Si Si O O Si O O Si O O Si O O O O O O O O O O Si O Si Si O O Si O O O O O O O O Si O O O O O O O Hf Hf Hf Hf Hf Hf O Hf O Hf O O O O Hf O Hf O O O Hf O O Hf O O O O O O Hf Hf O O O O Hf Hf O O O O O O O O O O Hf O O O O O Hf Hf Hf Hf O Hf O Hf O O O O O Hf O O Ta Ta Ta O O O Li Li O O O O Ta Li O Li O O", "tags": "10010000100000111011110111110010001010000100001011110011000110000111010121122221211111121222112222112211111121212121211121222121221122221212122111111111111111111111", "positions_angstrom": [[2.204, 0.196, 10.511], [1.394, 6.51, 7.645], [8.62, 4.161, 5.387], [-0.007, 6.446, 11.269], [8.257, 10.079, 8.927], [5.277, 7.773, 5.859], [3.845, 8.242, 6.427], [9.301, 0.424, 6.826], [6.39, 5.662, 11.658], [4.896, 7.31, 9.138], [1.675, 0.043, 9.013], [8.517, 4.153, 8.515], [9.757, 8.275, 7.559], [2.667, 0.768, 7.976], [8.485, 10.036, 10.573], [6.715, 1.63, 10.954], [5.829, 2.274, 12.156], [6.628, 7.547, 6.713], [4.447, 5.993, 9.973], [1.87, 0.948, 11.894], [4.054, 2.336, 10.143], [5.416, 10.344, 14.228], [4.367, 3.67, 6.43], [5.812, 9.426, 11.242], [9.934, 9.603, 11.186], [8.918, 6.601, 11.72], [7.937, 5.335, 11.404], [0.88, 7.575, 12.064], [2.022, 5.938, 6.262], [6.277, 7.185, 8.28], [7.396, 9.037, 11.267], [3.202, 4.806, 6.296], [3.911, 0.792, 6.965], [8.727, 9.536, 7.477], [6.57, 2.615, 9.678], [3.847, 7.892, 8.031], [0.324, 9.04, 12.439], [3.892, 2.138, 6.007], [4.679, 3.568, 8.019], [0.535, 7.675, 8.365], [0.061, 2.708, 6.556], [8.434, 4.09, 12.296], [7.195, 4.681, 6.058], [7.486, 8.92, 6.645], [1.434, 8.998, 8.609], [0.747, 5.16, 5.545], [9.798, 9.261, 16.297], [3.81, 9.864, 6.185], [0.086, 6.934, 9.73], [8.205, 1.058, 11.147], [3.133, 1.779, 12.449], [1.506, 10.144, 12.84], [7.202, 4.192, 7.596], [10.064, 4.243, 6.207], [5.812, 0.352, 10.5], [4.758, 5.705, 11.578], [5.148, 2.332, 8.948], [7.341, 6.294, 5.997], [0.371, 0.977, 8.812], [4.283, 2.646, 11.713], [0.627, 1.982, 11.809], [2.702, 7.331, 5.673], [9.688, 4.899, 7.658], [8.979, 2.593, 8.632], [5.714, 4.137, 5.58], [0.414, 4.935, 11.695], [4.103, 4.223, 11.976], [8.249, 4.934, 9.868], [9.943, 1.676, 7.68], [4.083, 6.591, 12.692], [5.21, 1.019, 7.961], [4.997, 8.408, 10.332], [9.708, 0.835, 23.477], [9.765, 9.326, 19.553], [9.717, 4.091, 19.731], [0.959, 3.228, 21.461], [2.711, 4.645, 21.942], [0.959, 1.983, 23.049], [7.965, 7.227, 23.052], [1.66, 2.952, 15.86], [6.211, 4.646, 21.942], [7.803, 3.133, 19.361], [6.659, 3.313, 14.914], [7.738, 8.311, 19.361], [1.301, 0.938, 15.468], [3.982, 8.255, 16.731], [2.526, 9.803, 19.876], [7.97, 8.477, 21.47], [8.215, 6.739, 18.105], [0.96, 5.756, 21.662], [9.712, 9.892, 21.955], [0.962, 8.477, 21.469], [1.106, 3.273, 19.351], [8.28, 1.307, 18.887], [9.715, 8.524, 23.432], [2.71, 8.526, 23.425], [7.96, 1.98, 23.047], [2.708, 3.278, 23.417], [1.255, 9.666, 17.581], [6.352, 5.755, 17.969], [9.709, 3.276, 23.422], [4.46, 0.507, 21.658], [0.287, 6.629, 18.652], [9.764, 6.123, 15.932], [6.199, 4.509, 19.788], [2.687, 4.524, 19.752], [6.268, 0.369, 18.254], [4.887, 2.824, 15.8], [4.462, 5.76, 21.654], [0.728, 4.04, 17.374], [6.208, 3.277, 23.413], [5.076, 4.1, 17.5], [2.708, 9.894, 21.951], [2.615, 0.57, 18.324], [2.715, 6.083, 23.47], [6.069, 7.156, 19.318], [7.962, 0.504, 21.663], [9.063, 2.121, 13.718], [8.029, 4.293, 17.702], [5.27, 6.798, 16.681], [2.71, 0.837, 23.473], [2.342, 8.422, 15.445], [0.958, 0.505, 21.664], [4.458, 3.234, 21.459], [6.21, 9.895, 21.951], [6.327, 1.471, 16.581], [6.212, 6.084, 23.47], [2.968, 7.655, 18.387], [7.966, 3.228, 21.461], [7.963, 5.757, 21.658], [9.618, 0.155, 17.851], [4.381, 3.378, 19.3], [4.459, 1.983, 23.043], [4.463, 7.23, 23.049], [9.711, 6.082, 23.475], [9.712, 4.643, 21.947], [5.882, 2.017, 19.327], [0.962, 7.228, 23.053], [7.724, 9.551, 17.764], [6.213, 8.526, 23.422], [4.384, 10.055, 17.726], [4.461, 8.482, 21.466], [6.208, 0.837, 23.471], [1.245, 8.293, 19.221], [4.596, 1.178, 14.583], [6.314, 9.696, 19.9], [7.753, 1.778, 15.071], [0.889, 9.612, 15.392], [9.711, 5.495, 17.584], [3.242, 3.786, 15.03], [4.98, 9.083, 15.119], [5.141, 9.647, 12.707], [4.434, 7.938, 19.727], [3.178, 5.08, 13.579], [9.067, 1.479, 16.358], [10.197, 8.928, 13.923], [0.624, 3.722, 14.274], [0.66, 1.502, 18.444], [10.173, 3.349, 12.741], [9.116, 7.795, 15.25], [3.221, 2.185, 17.085], [4.091, 8.148, 13.559], [7.023, 0.202, 14.258], [2.86, 2.023, 19.656]]}, "run_times": ["melt and quench of 2 cells with the learned potential PET-MAD, 64 runs (164 atoms): 1,994 to 6,087 s each on 4 vCPUs (AMD EPYC, Intel Xeon).", "r²SCAN relaxation, 128 runs (164 atoms): 133 to 857 s each on 16 vCPUs (AMD EPYC, Intel Xeon).", "HSE06 single point, 4 runs (164 atoms): 592 to 781 s each on 16 vCPUs (AMD EPYC, Intel Xeon)."]}